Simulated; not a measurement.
{"formula": "Sr4CrNb3O12", "space_group": "Im-3m", "property": "plasma frequency and Fermi velocity", "method": {"name": "r²SCAN+U (U = 1 eV on Cr)", "program": "The DFT code and BoltzTraP2 26.3.1", "known_error": "In our tests on 28 metals, its plasma frequencies missed the measured ones by 13% in the median and were mostly too high, most of all in the magnets Fe and FeSn, at 1.7 and 2.6 times the measured."}, "notes": ["BoltzTraP2 interpolated the bands from 95 irreducible k-points. The sums over the Fermi surface are at 300 K, without spin–orbit coupling. The plasma frequency is Drude's, unscreened. All electrons are taken to have one mean free path λ, which isn't calculated. Correlations that make electrons heavier are left out.", "These figures depend on the U, and this method can leave a real Mott insulator metallic.", "These are the figures of the magnetic order that is given, and can change much with that order.", "The remaining notes are on the crystal's structure and ground state.", "r²SCAN+U can choose the wrong magnetic order, or give one to a crystal that really has none."], "caution": "The crystal's structure or ground state is in some doubt; see the notes after the results.", "values": {"plasma_frequency_eV": 2.43, "rms_fermi_velocity_1e5_m_per_s": 3.81, "resistivity_times_mean_free_path_1e-16_ohm_m2": 33.7, "spin_polarisation_of_current_percent": -100}, "structure": {"cell": {"a": 7.994}, "sites": [["Sr", "8c", 0.25, 0.25, 0.25], ["Cr", "2a", 0, 0, 0], ["Nb", "6b", 0, 0.5, 0.5], ["O", "12d", 0.25, 0, 0.5], ["O", "12e", 0.2496, 0, 0]], "relaxed_in": "r²SCAN+U (U = 1 eV on Cr)", "starting_structure": "a calculated one from the Alexandria database"}, "ground_state": {"method": "r²SCAN+U", "program": "dft", "energy_above_hull_meV_per_atom": 27, "magnetic_order": "ferrimagnetic"}, "notes_on_the_results": {"notes": ["The mean plasma frequency is 0.01 eV for the majority spin and 2.43 eV for the minority spin, which add in squares. In these sums the two spins have 0.00 and 0.20 states per eV and atom. With one relaxation time, the current's spin polarisation is 100%, in favour of the minority spin.", "The remaining notes are on the crystal's structure and ground state.", "The lowest calculated mixture of competing phases rests on the fitted energy of Cr, with which that metal's compounds are usually off by 0.1 eV for each of its atoms, and seldom by over 0.3. Alloys and other metal-rich compounds of Cr are left out in r²SCAN+U, and one of them might lower the mixture.", "The ground state's Fermi level lies about 1.0 eV above a gap of about 1.5 eV, with 2 electrons between them for every 20 atoms.", "The crystal comes out as a metal with its U, which suits insulators: a U favours moments, and an order of charges or orbitals that would open a gap can be missed."]}, "run_times": {"this_property": ["r²SCAN+U single point with band energies, 5 runs (20 atoms, 7×7×7 k-mesh, spin-polarised): from 14 s (bands at 20 k-points) to 62 s (bands at 320 k-points) on 16 vCPUs (AMD EPYC), summing to 3.0 min.", "BoltzTraP2, band interpolation and Boltzmann transport, 3 runs (20 atoms, 6 bands): from 4 s (20 irreducible k-points) to 4 s (95 irreducible k-points) on 4 vCPUs (AMD EPYC), summing to 12 s.", "Together these used 50 vCPU-minutes."]}}